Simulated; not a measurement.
{"formula": "Ra2YbB6O12", "space_group": "R-3", "property": "relaxed structure and formation energy", "method": {"name": "r²SCAN", "program": "dft", "known_error": "On oxides and halides in our tests, it missed measured formation enthalpies by 0.07 eV per atom and volumes by 1% on average."}, "notes": ["A learned potential took the relaxation's first steps, and DFT finished it. No distortion of lower symmetry was looked for, except any that an order of spins or orbitals brings, so the crystal may be unstable against one.", "The values with spin–orbit coupling rest on a further run, with no atom moved. All the others leave it out.", "The hull is built from a list of measured and predicted phases of these elements, in the same method. Most of those were relaxed by a learned potential and then loosely by DFT, which in a few left the potential's cell as it was.", "A label such as O1 counts that element's sites, in the structure's order.", "The formation energy is relative to bcc Ra, fcc Yb, α-rhombohedral B and O₂ molecules.", "Our list of phases has no other structure of this formula, so none was compared.", "Nearly all the compounds of Ra from which the hull is built are copies of like elements' compounds, so a missing competing phase is likelier than usual.", "r²SCAN binds trivalent Yb too weakly, by about 0.6 eV for each Yb atom beyond its usual error, and divalent YbCl₂ by 0.4, in our tests against measurement.", "Radium has no stable isotope, so this crystal is radioactive."], "caution": "Some of these results are doubtful; see the notes after them.", "values": {"formation_energy_eV_per_atom": -2.871, "energy_above_hull_meV_per_atom": 0, "cohesive_energy_eV_per_atom": 6.5, "band_gap_eV": 0.0, "states_at_fermi_level_per_eV_per_atom": null, "unenhanced_sommerfeld_coefficient_mJ_per_K2_per_mol_of_atoms": null, "density_g_per_cm3": 5.36, "volume_Å3_per_atom": 13.01, "magnetic_order": "none", "formation_energy_with_spin_orbit_eV_per_atom": -2.867, "band_gap_with_spin_orbit_eV": 0.0, "states_at_fermi_level_with_spin_orbit_per_eV_per_atom": null, "dimensions_of_bonding": 3, "is_polar": false, "nearest_neighbours_Å": {"B–O": 1.32, "Yb–O": 2.37, "Ra–O": 2.88}, "neighbours": {"Ra": "9 O (3 at 2.88, 3 at 2.91 and 3 at 3.02 Å)", "Yb": "6 O at 2.37 Å [YbO₆ octahedron, angles 83 to 97°]", "B": "3 O (1 at 1.32, 1 at 1.40 and 1 at 1.41 Å)", "O1": "1 B at 1.32 Å, 1 Yb at 2.37 Å and 2 Ra at 2.88 and 2.91 Å", "O2": "2 B at 1.40 and 1.41 Å (124° apart) and 1 Ra at 3.02 Å"}, "shortest_distances_of_other_pairs_Å": {"Ra–Yb": 3.77}, "lowest_mixture_of_other_formulas": [{"formula": "RaB2O4", "space_group": "R-3c", "share_of_atoms": 0.597, "formation_energy_eV_per_atom": -2.853, "structure_is_by_analogy": true}, {"formula": "YbBO3", "space_group": "C2/c", "share_of_atoms": 0.238, "formation_energy_eV_per_atom": -3.151, "structure_is_by_analogy": true}, {"formula": "Ra2B10O17", "space_group": "P-1", "share_of_atoms": 0.144, "formation_energy_eV_per_atom": -2.749, "structure_is_by_analogy": true}, {"formula": "B6O", "space_group": "R-3m", "share_of_atoms": 0.021, "formation_energy_eV_per_atom": -0.753, "structure_is_from": "the Materials Project"}], "energy_above_that_mixture_meV_per_atom": -6}, "structure": {"cell": {"a": 7.296, "c": 17.772}, "sites": [["Ra", "6c", 0, 0, 0.2119], ["Yb", "3a", 0, 0, 0], ["B", "18f", 0.0498, 0.216, 0.5845], ["O", "18f", 0.01, 0.7573, 0.086], ["O", "18f", 0.0475, 0.2082, 0.4137]], "relaxed_in": "r²SCAN", "before_relaxation": {"source": "a guess, made by putting other elements into another crystal's structure, with its cell estimated from like compounds, by learned potentials and a fit to DFT's volumes", "space_group": "R-3", "cell": {"a": 7.308, "c": 18.085}, "sites": [["Ra", "6c", 0, 0, 0.2079], ["Yb", "3a", 0, 0, 0], ["B", "18f", 0.0485, 0.219, 0.5811], ["O", "18f", 0.0005, 0.754, 0.0866], ["O", "18f", 0.0463, 0.2115, 0.4187]]}}, "notes_on_the_results": {"notes": ["Through its 9 O, Ra shares a face with 1 Yb, edges with 3 Ra and 3 B, and corners with 3 Yb and 6 B. Through its 6 O, Yb shares faces with 2 Ra, and corners with 6 Ra and 6 B. Through its 3 O, B shares an edge with 1 Ra, and corners with 2 Ra, 1 Yb and 2 B (B–O–B 124°).", "The relaxed crystal is itself among the listed phases, one built by analogy with a form of Ba₂CaB₆O₁₂.", "No moments survive from a start with parallel spins.", "Any gap is under 0.05 eV, as the valence and conduction bands touch or nearly do. r²SCAN puts ytterbium's filled 4f states too high, which often closes a gap. In that functional the crystal's electrons nearly fill whole bands, so the real one may well be a semiconductor.", "With spin–orbit coupling it has no gap, as the valence and conduction bands touch. Without it there is none, as they overlap by at least 0.02 eV.", "No value is given for the states at the Fermi level or the Sommerfeld coefficient, since the states vary too steeply with energy there for an average to describe them."]}, "run_times": {"relaxation_and_ground_state": ["The learned potential PET-MAD, first guess at the structure, which DFT may not use (21 atoms): 13 s on 4 vCPUs (AMD EPYC).", "r²SCAN single point, 2 runs (21 atoms): 18 s (4×4×4 k-mesh, light settings) and 57 s (50 k-points, spin-polarised) on 4 vCPUs (Intel Xeon).", "r²SCAN single point, 2 runs (21 atoms): 8 s (4×4×4 k-mesh, spin-polarised, light settings) and 32 s (7×7×7 k-mesh) on 16 vCPUs.", "r²SCAN relaxation (21 atoms, 5×5×5 k-mesh, 8 steps): 75 s on 16 vCPUs (Intel Xeon).", "r²SCAN single point with band energies, 3 runs (21 atoms, 6×6×6 k-mesh): from 12 s (bands at 14 k-points) to 31 s (bands at 464 k-points) on 16 vCPUs, summing to 67 s.", "r²SCAN single point with density of states (21 atoms, 4×4×4 k-mesh, 8×8×8 k-mesh for the density of states): 17 s on 16 vCPUs (Intel Xeon).", "r²SCAN+SOC single point with density of states (21 atoms, 4×4×4 k-mesh, 8×8×8 k-mesh for the density of states): 2.7 min on 16 vCPUs (Intel Xeon).", "r²SCAN+SOC single point with band energies (21 atoms, 4×4×4 k-mesh, bands at 11 k-points): 81 s on 16 vCPUs (Intel Xeon).", "Together these used 2.1 vCPU-hours."]}}